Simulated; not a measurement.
{"formula": "SnGeTe3", "space_group": "P2_1/c", "property": "relaxed structure and formation energy", "method": {"name": "r²SCAN+rVV10", "program": "dft", "known_error": "On layered crystals in our tests, it missed measured formation enthalpies by 0.08 eV per atom and volumes by 1.9% on average. Its competing phases and elements may have used any of our builds. Put on one zero, their energies agreed within 0.13 meV per atom in nine of ten, but about one magnetic run in fifty ended in another state."}, "notes": ["The values with spin–orbit coupling rest on a further run, with no atom moved. All the others leave it out.", "The hull is built from a list of measured and predicted phases of these elements, in the same method. Most of those were relaxed by a learned potential and then loosely by DFT, which in a few left the potential's cell as it was.", "A label such as Te1 counts that element's sites, in the structure's order.", "The formation energy is relative to grey Sn, diamond Ge and trigonal Te."], "caution": "Some of these results are doubtful; see the notes after them.", "values": {"formation_energy_eV_per_atom": -0.114, "energy_above_hull_meV_per_atom": 47, "cohesive_energy_eV_per_atom": 3.12, "band_gap_eV": 0.47, "gap_is_direct": false, "least_direct_gap_eV": 0.55, "density_g_per_cm3": 5.7, "volume_Å3_per_atom": 33.46, "magnetic_order": "none", "formation_energy_with_spin_orbit_eV_per_atom": -0.107, "band_gap_with_spin_orbit_eV": 0.48, "least_direct_gap_with_spin_orbit_eV": 0.56, "dimensions_of_bonding": 2, "is_polar": false, "nearest_neighbours_Å": {"Ge–Te": 2.57, "Sn–Te": 2.97}, "neighbours": {"Sn": "4 Te at 2.97 to 3.26 Å [SnTe₄, all to one side, with angles of 79 to 168°; 2 more Te at 3.69 to 3.79 Å]", "Ge": "4 Te at 2.57 to 2.65 Å [GeTe₄ tetrahedron, angles 102 to 119°]", "Te1": "1 Ge at 2.57 Å and 2 Sn at 2.97 and 3.26 Å", "Te2": "1 Ge at 2.60 Å and 2 Sn at 3.00 and 3.08 Å", "Te3": "2 Ge at 2.63 and 2.65 Å (102° apart)"}, "shortest_distances_of_other_pairs_Å": {"Sn–Ge": 3.84}, "lowest_mixture_of_other_formulas": [{"formula": "Sn3Te4", "space_group": "R-3m", "share_of_atoms": 0.467, "formation_energy_eV_per_atom": -0.252, "structure_is_from": "Alexandria"}, {"formula": "GeTe", "space_group": "R-3m", "share_of_atoms": 0.4, "formation_energy_eV_per_atom": -0.069, "structure_is_from": "Alexandria"}, {"formula": "Te", "share_of_atoms": 0.133}], "energy_above_that_mixture_meV_per_atom": 31}, "structure": {"cell": {"a": 7.904, "b": 11.053, "c": 7.943, "beta": 105.32}, "sites": [["Sn", "4e", 0.1352, 0.1017, 0.2275], ["Ge", "4e", 0.3289, 0.7024, 0.5191], ["Te", "4e", 0.0379, 0.68, 0.9584], ["Te", "4e", 0.2225, 0.4899, 0.3937], ["Te", "4e", 0.4734, 0.1896, 0.6554]], "relaxed_in": "r²SCAN+rVV10", "before_relaxation": {"source": "a guess, made by putting other elements into another crystal's structure, and relaxing or resizing it with learned potentials", "space_group": "P2_1/c", "cell": {"a": 8.41, "b": 11.944, "c": 7.714, "beta": 106.03}, "sites": [["Sn", "4e", 0.1124, 0.0652, 0.2771], ["Ge", "4e", 0.3192, 0.7167, 0.4994], ["Te", "4e", 0.0499, 0.6657, 0.908], ["Te", "4e", 0.2265, 0.5105, 0.431], ["Te", "4e", 0.4748, 0.2211, 0.6777]]}}, "notes_on_the_results": {"notes": ["DFT reaches this structure both by itself and after a learned potential has taken the relaxation's first steps. No distortion of lower symmetry was looked for, except any that an order of spins or orbitals brings, so the crystal may be unstable against one.", "With a gap as narrow as this crystal's, r²SCAN+rVV10 can put the wrong valley lowest, as it does in Ge.", "The crystal's relaxation moved far from the starting structure.", "Through its 4 Te, Sn shares edges with 1 Sn and 1 Ge, and corners with 2 Sn (Sn–Te–Sn 111°) and 2 Ge. Through its 4 Te, Ge shares an edge with 1 Sn, and corners with 2 Sn and 2 Ge (Ge–Te–Ge 102°).", "The strongest bonds, judged by their lengths, form layers, and the shortest contact between those is Te–Te at 3.67 Å.", "The crystal lies 47 meV per atom above another structure of this formula, one from Alexandria in space group P-31m. That structure has a formation energy of −0.161 eV per atom and 31.7 Å³ per atom, and is listed with 10 atoms in its primitive cell. On its own mesh of k-points, that structure's gap is zero in r²SCAN+rVV10.", "No moments survive from a start with parallel spins.", "The band gap is indirect, from a point near k = (0.32, 0.4, −0.19) to Γ. The least direct gap lies at Γ. Here k is in the reciprocal axes of the conventional cell.", "In r²SCAN+rVV10, a gap as narrow as this crystal's is often half the real one, or less."]}, "run_times": {"relaxation_and_ground_state": ["The learned potential PET-MAD, first guess at the structure, which DFT may not use (20 atoms): 15 s on 4 vCPUs (AMD EPYC).", "r²SCAN+rVV10 single point, 2 runs (20 atoms, 12 k-points, spin-polarised): 15 to 18 s each on 16 vCPUs (Intel Xeon).", "r²SCAN+rVV10 single point (20 atoms, 20 k-points): 27 s on 4 vCPUs (Intel Xeon).", "r²SCAN+rVV10 relaxation, 4 runs (20 atoms): from 13 s (12 k-points, 6 steps) to 64 s (36 k-points, 9 steps) on 16 vCPUs (Intel Xeon), summing to 2.1 min.", "r²SCAN+rVV10 single point with band energies, 3 runs (20 atoms, 45 k-points): from 21 s (bands at 84 k-points) to 35 s (bands at 55 k-points) on 16 vCPUs, summing to 82 s.", "r²SCAN+rVV10+SOC single point with band energies (20 atoms, 20 k-points, bands at 15 k-points): 38 s on 16 vCPUs (Intel Xeon).", "Together these used 77 vCPU-minutes."]}}